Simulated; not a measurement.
{"formula": "CsLiN2H4S2O6", "space_group": "P-1", "property": "lattice thermal conductivity", "of": {"temperature_K": 300}, "method": {"name": "the phonons' Boltzmann equation with three-phonon, four-phonon and isotope scattering, and wave-like tunnelling between branches, on forces from r²SCAN", "program": "The DFT code, phono3py 4.13 and FourPhonon 1.3, with our own scripts for the force constants", "known_error": "In our tests near 300 K, some in PBEsol, crystals that were too anharmonic for this method or had imaginary modes came out at 0.3 to 4 times the measured value."}, "notes": ["An element's sites are numbered in the order in which the structure lists them.", "Wavevectors q are in the reciprocal axes of the conventional cell.", "The remaining notes are on the crystal's structure and ground state.", "The gap in r²SCAN is typically 20 to 30% too narrow, by our tests."], "caution": "Some of these results are doubtful; see the notes after them.", "values": {"conductivity_W_per_m_K": null}, "structure": {"cell": {"a": 5.524, "b": 7.889, "c": 9.917, "alpha": 75.34, "beta": 76.34, "gamma": 87.4}, "sites": [["Cs", "2i", 0.1919, 0.2514, 0.0885], ["Li", "2i", 0.3537, 0.1123, 0.7092], ["N", "2i", 0.1352, 0.605, 0.3489], ["N", "2i", 0.1507, 0.8444, 0.5512], ["H", "2i", 0.0224, 0.4655, 0.6391], ["H", "2i", 0.1099, 0.7731, 0.4857], ["H", "2i", 0.1926, 0.9708, 0.4945], ["H", "2i", 0.2827, 0.5244, 0.3606], ["S", "2i", 0.1976, 0.7429, 0.1882], ["S", "2i", 0.3941, 0.7595, 0.6127], ["O", "2i", 0.0237, 0.1481, 0.8138], ["O", "2i", 0.2439, 0.6482, 0.0764], ["O", "2i", 0.3234, 0.5784, 0.6866], ["O", "2i", 0.3858, 0.2271, 0.507], ["O", "2i", 0.4173, 0.8417, 0.1849], ["O", "2i", 0.4265, 0.867, 0.708]], "relaxed_in": "r²SCAN", "starting_structure": "a measured one from the Crystallography Open Database"}, "ground_state": {"method": "r²SCAN", "program": "dft", "energy_above_hull_meV_per_atom": 73, "magnetic_order": "none"}, "notes_on_the_results": {"notes": ["The conductivity isn't settled, since the calculation gives its phonons a mean width of 32.6% of their frequencies, counting none as over 100%, which is too wide for the method, whose limit is 8%. That width may be the method's error, since the crystal has stiff bonds, with phonons up to 3487 cm⁻¹, and where such bonds swing, as in a molecular ion, this method can overstate four-phonon scattering. Without four-phonon scattering, whose calculated rates are unsure once they are so high, the mean width would be 6.2%. The fitted force constants give no imaginary phonon.", "The mesh of phonons is too coarse for it. The solution itself came to 1.22 W/(m K), as a mean over directions. That and the figures below may be far off, and count as no values. In our tests, crystals that were too anharmonic mostly came out at 0.4 to 0.9 times their measured conductivities, but CuI at 4 times. The force constants were fitted to the forces in 142 randomly displaced supercells, with Born charges found by perturbation theory with r²SCAN.", "By direction, the solution came to 1.11 W/(m K) along a, 1.52 along b and 1.01 along c, and its principal values are 1.01, 1.03 and 1.63. The lowest lies 21° from c. These values by direction aren't settled, since the mesh of phonons is too coarse for them.", "The heat capacity is 1.81 MJ/(m³ K). In displacements as large as classical thermal motion's, the cubic forces are 15% of the harmonic ones. The strongest bonds set that figure, which says little of a loosely held atom. Over all the modes, most of which carry little heat, the phonons' widths are on average 32.6% of their frequencies, and would be 6.2% without four-phonon scattering. Four-phonon collisions make 50% of the scattering of those that carry the heat.", "Half of the heat is carried by phonons below 32 cm⁻¹, and nine tenths below 154, in a spectrum that reaches 3487 and whose widest gap runs from 1611 to 3307. Half is carried by free paths of over 2.4 nm, in modes that hold 0.54% of the heat capacity. Half is carried by phonons that are faster than 1.7 km/s, and half by those that live longer than 1.4 ps. These medians follow whichever modes still carry the heat, so more scattering can raise them.", "By frequency, in steps of 50 cm⁻¹ from zero, the shares of the heat are 72, 12, 6, 4, 0, 0, 0, 1 and 1%, with 4% above 450. By branch, counted from the lowest at each wavevector, the first 6 carry 19, 28, 23, 1, 1 and 1%, and the other 90 together 26%.", "These are the 8 modes with the largest shares of the heat on this mesh of 175 wavevectors, each with its number of equivalent wavevectors, its frequency, speed and lifetime, and their joint share: branch 3 at q = (0, 1/5, 0), ×2, 29 cm⁻¹, 3.3 km/s, 3.0 ps, 7.6%; branch 3 at q = (0, 1/5, 1/5), ×2, 34 cm⁻¹, 3.1 km/s, 2.1 ps, 4.3%; branch 1 at q = (1/7, 0, 0), ×2, 18 cm⁻¹, 2.0 km/s, 4.3 ps, 4.1%; branch 2 at q = (1/7, 0, 1/5), ×2, 20 cm⁻¹, 1.9 km/s, 4.3 ps, 3.4%; branch 2 at q = (0, 1/5, 0), ×2, 17 cm⁻¹, 1.9 km/s, 3.7 ps, 3.3%; branch 3 at q = (0, 0, 1/5), ×2, 23 cm⁻¹, 3.3 km/s, 1.6 ps, 3.1%; branch 3 at q = (0, 1/5, −1/5), ×2, 32 cm⁻¹, 2.4 km/s, 3.0 ps, 3.0%; branch 2 at q = (0, 0, 1/5), ×2, 15 cm⁻¹, 2.3 km/s, 3.0 ps, 2.8%. The modes nearest Γ also stand for the longer waves that the mesh misses, so their shares, and those of the lowest frequencies, depend on the mesh. The four-phonon rates are sampled at random, so the lifetime and share of a mode that is scattered mostly that way can be far off.", "It would be 15% higher without four-phonon scattering, the same with one isotope of each element, and the same by relaxation times, which treat every collision as resisting the flow. Tunnelling between modes gives 92% of it, or 1.1 W/(m K), which is left out of the shares of the heat above. In grains of 100 nm, whose walls scatter every phonon, it is 1.22 W/(m K), or 100% as much. That includes 1.1 W/(m K) of tunnelling, which was calculated again with the walls' scattering added to the modes' widths. Of the heat in those grains, tunnelling aside, half is carried below 32 cm⁻¹ and nine tenths below 155, and the lowest three branches carry 68%. Tunnelling isn't calculated again for the mean values without four-phonon scattering and with one isotope of each element, but is held at 1.1 W/(m K).", "By the fitted force constants, the lowest optical mode at Γ is 42 cm⁻¹, with 46% of its kinetic energy on O (18% on O4 and 14% on O6) and 45% on Cs; and the lowest mode of the waves that double the cell, at q = (1/2, 0, 1/2), is 22 cm⁻¹, with 62% of its kinetic energy on O (24% on O3 and 17% on O4) and 22% on Cs. Under 40 cm⁻¹ the fit can be off by tens of cm⁻¹, and can hide a weak instability. A mode can be low because its atoms are heavy, so these shares needn't show which atom is held most loosely.", "At 300 K its phonons are strongly damped. Heat then also shifts their frequencies, which is left out, and can change the value by a third or more. The widths and the four-phonon share may be too high, and the conductivity too low, since the crystal has stiff bonds, with phonons up to 3487 cm⁻¹, and where such bonds swing, as in a molecular ion, this method can overstate four-phonon scattering. Hydrogen's zero-point motion is large, and its effect on the force constants is left out. In our test, r²SCAN gave LiH 1.5 times its measured conductivity, and NaH 3 times a pressed pellet's.", "In its harmonic spectrum, by frozen waves, a mode at Γ or on the zone's boundary is too soft, beside the calculation's noise, to be sure of its frequency or that it's real."]}, "run_times": {"this_property": ["Drawing of randomly displaced supercells: 9 s on 4 vCPUs (AMD EPYC).", "r²SCAN single point, 144 runs: from 5 s (96 atoms, 4 k-points) to 40 s (160 atoms, 4 k-points) on 16 vCPUs, summing to 39 min.", "r²SCAN single point, 2 runs (96 atoms, 2 k-points): 35 to 36 s each on 4 vCPUs (Intel Xeon).", "r²SCAN DFPT permittivity and Born charges with their ground state (32 atoms, 24 k-points, further k-points of its own for the field's response): 28 s on 16 vCPUs (AMD EPYC).", "phono3py and FourPhonon, phonon Boltzmann transport with three-phonon scattering and randomly sampled four-phonon processes, after a fit of force constants to given forces (32 atoms, 175 three-phonon q-points): 28 min on 32 vCPUs (AMD EPYC).", "Together these used 25 vCPU-hours."]}}